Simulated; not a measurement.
{"formula": "Sr2SiS4", "space_group": "Pnma", "property": "band gap", "method": {"name": "HSE06, without phonons or spin–orbit coupling, but for the values that name the coupling", "program": "dft", "known_error": "In our tests on crystals other than halides to which it gave 4 to 6 eV, HSE06 missed 14 measured band gaps by 0.4 eV on average, nearly always too narrow, and 28 edges of absorption by as much, either way."}, "notes": ["HSE06's band edges were sought on its k-mesh, at points where the ground state's bands lie at or near their edges, and where its own levels pointed to a narrower gap. So a place that symmetry doesn't fix is usually taken from those bands, and is only rough.", "Coordinates of k are in the reciprocal axes of the conventional cell."], "caution": "The crystal's structure or ground state is in some doubt; see the notes after the results.", "values": {"band_gap_eV": 4.15, "gap_type": "direct", "valence_top_at": "near k = (0, 0, 0.48)", "conduction_bottom_at": "near k = (0, 0, 0.48)", "least_direct_gap_eV": 4.15, "band_gap_with_spin_orbit_eV": 4.15}, "measured": ["Measured on Sr2SiS4 (monoclinic P21/m): band gap 4.35 eV (powder, diffuse reflectance).", "Measured on Sr2SiS4 (P21/m): optical gap 4.35 eV (roughly, the onset of absorption, at an unstated temperature, by diffuse reflectance, on a powder)."], "structure": {"cell": {"a": 13.947, "b": 8.709, "c": 6.367}, "sites": [["Sr", "4a", 0, 0, 0], ["Sr", "4c", 0.2228, 0.25, 0.4723], ["Si", "4c", 0.4037, 0.25, 0.9065], ["S", "4c", 0.0467, 0.25, 0.7162], ["S", "4c", 0.4093, 0.25, 0.2388], ["S", "8d", 0.1696, 0.5553, 0.2801]], "relaxed_in": "r²SCAN+rVV10", "starting_structure": "a guess, made by putting other elements into another crystal's structure, and relaxing or resizing it with learned potentials"}, "ground_state": {"method": "r²SCAN+rVV10", "program": "dft", "energy_above_hull_meV_per_atom": 44, "band_gap_eV": 3.43, "magnetic_order": "none"}, "notes_on_the_results": {"notes": ["Spin–orbit coupling doesn't change the gap in r²SCAN on this structure, and so is taken not to change HSE06's.", "The remaining notes are on the crystal's structure and ground state.", "The crystal lies 44 meV per atom above another structure of this formula, one from the Materials Project in space group P2_1/m."]}, "run_times": {"this_property": ["HSE06 single point with band energies (28 atoms, 8 k-points, bands at 6 k-points): 24 s on 32 vCPUs (AMD EPYC).", "r²SCAN single point (28 atoms, 12 k-points): 15 s on 4 vCPUs (AMD EPYC).", "r²SCAN single point (28 atoms, 48 k-points): 12 s on 16 vCPUs (AMD EPYC).", "r²SCAN single point with band energies, 3 runs (28 atoms, 12 k-points): from 10 s (bands at 12 k-points) to 33 s (bands at 80 k-points) on 16 vCPUs (AMD EPYC), summing to 56 s.", "r²SCAN+SOC single point with band energies (28 atoms, 12 k-points, with a search for the band edges over many further k-points): 24 s on 16 vCPUs (AMD EPYC).", "Together these used 38 vCPU-minutes.", "Of these, the runs added for a study of the band edges with spin–orbit coupling (methods run: r²SCAN, r²SCAN+SOC) used 26 vCPU-minutes.", "A calculation may also rest on runs that weren't added for it."]}}